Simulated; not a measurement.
{"formula": "K2Fe(SO4)2·6H2O", "space_group": "P2_1/c", "property": "magnetic ground state among collinear orders", "method": {"name": "r²SCAN+U (U = 2.5 eV on Fe)", "program": "dft", "known_error": "On oxides and halides with a U in our tests, it told rightly whether a magnet has a net moment or is an antiferromagnet in 158 of 184, missed measured ordered moments by 0.3 μB on average, and gave an order to 10 of 11 that really have none. Its competing phases and elements may have used any of our builds. Put on one zero, their energies agreed within 0.13 meV per atom in nine of ten, but about one magnetic run in fifty ended in another state."}, "notes": ["The moments are spins alone, and a site's is that within a sphere whose radius is about 0.4 of its atom's shortest bond.", "In our tests on oxides, the gap in r²SCAN with a U missed measured ones by 0.5 eV on average, and was about as often too wide as too narrow."], "caution": "Some of these results are doubtful; see the notes after them.", "structure": {"cell": {"a": 6.189, "b": 12.144, "c": 8.994, "beta": 103.89}, "sites": [["K", "4e", 0.3425, 0.1579, 0.6339], ["Fe", "2a", 0, 0, 0], ["H", "4e", -0.0781, 0.1036, 0.726], ["H", "4e", -0.0055, 0.1941, 0.8528], ["H", "4e", 0.099, 0.1245, 0.2578], ["H", "4e", 0.3377, 0.5628, 0.3939], ["H", "4e", 0.3327, 0.6471, 0.5267], ["H", "4e", 0.3262, 0.0894, 0.2234], ["S", "4e", 0.2768, 0.633, 0.0868], ["O", "4e", 0.0282, 0.1191, 0.8246], ["O", "4e", 0.0532, 0.669, 0.1017], ["O", "4e", 0.1761, 0.1162, 0.1755], ["O", "4e", 0.2583, 0.5735, 0.9413], ["O", "4e", 0.2987, 0.5703, 0.4933], ["O", "4e", 0.3801, 0.5586, 0.2157], ["O", "4e", 0.4239, 0.7306, 0.093]], "relaxed_in": "r²SCAN+U (U = 2.5 eV on Fe)", "starting_structure": "a measured one from the Crystallography Open Database"}, "values": {"magnetic_order": "ferromagnetic", "kind_of_order_is_decided_in_this_method": false, "net_moment_μB_per_formula_unit": 4.0, "magnetisation_T": 0.14, "site_moments_μB": {"Fe": 3.47}}, "ground_state": {"method": "r²SCAN+U", "program": "dft", "energy_above_hull_meV_per_atom": 0}, "notes_on_the_results": {"notes": ["The lowest orders that were compared lie within 1 meV per magnetic atom of each other, so in this method the crystal would order only below about 10 K, if at all, unless other pairs of spins couple more strongly.", "The magnetic order is undecided, since the lowest states are too close to rank with confidence. One of them has opposed spins and no net moment, and the values are for another.", "This is the lowest state found from seven collinear starts. With the full k-points, and relaxed only where that promised a gain, the best other state, in which the share of Fe–Fe pairs that are opposed is none at 6.19 Å and all at 7.56 Å, lies within 0.1 meV per Fe of it.", "The electrons with a U may settle in several states, and this is the lowest that a search found in this cell."]}}